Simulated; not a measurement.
{"formula": "NiPd6Au5", "space_group": "Immm", "property": "relaxed structure and formation energy", "method": {"name": "r²SCAN", "program": "dft", "known_error": "On magnetic metals in our tests, it missed measured formation enthalpies by 0.08 eV per atom and volumes by 2% on average. Its competing phases and elements may have used any of our builds. Put on one zero, their energies agreed within 0.13 meV per atom in nine of ten, but about one magnetic run in fifty ended in another state."}, "notes": ["A learned potential took the relaxation's first steps, and DFT finished it. No distortion of lower symmetry was looked for, except any that an order of spins or orbitals brings, so the crystal may be unstable against one.", "The values with spin–orbit coupling rest on a further run, with no atom moved and the spins started along c. All the others leave it out.", "The hull is built from a list of measured and predicted phases of these elements, in the same method. Most of those were relaxed by a learned potential and then loosely by DFT, which in a few left the potential's cell as it was.", "In our tests the cohesive energies of 22 transition metals missed by 0.4 eV per atom on average, and a compound carries its elements' errors in proportion.", "The states at the Fermi level are averaged over about 0.1 eV.", "A label such as Pd1 counts that element's sites, in the structure's order.", "The formation energy is relative to ferromagnetic fcc Ni, fcc Pd (ferromagnetic in r²SCAN, unlike the real metal; the moments lower that metal by about 10 meV per Pd atom) and fcc Au.", "Our list of phases has no other structure of this formula, so none was compared.", "r²SCAN can give a metal moments that are too large, or that the real one lacks, and can choose the wrong order."], "caution": "Some of these results are doubtful; see the notes after them.", "values": {"formation_energy_eV_per_atom": -0.061, "energy_above_hull_meV_per_atom": 34, "cohesive_energy_eV_per_atom": 3.93, "band_gap_eV": 0.0, "states_at_fermi_level_per_eV_per_atom": 0.5, "unenhanced_sommerfeld_coefficient_mJ_per_K2_per_mol_of_atoms": 1.19, "density_g_per_cm3": 14.8, "volume_Å3_per_atom": 15.73, "magnetic_order": "ferromagnetic", "kind_of_order_is_decided_in_this_method": false, "net_moment_μB_per_formula_unit": 1.79, "formation_energy_with_spin_orbit_eV_per_atom": -0.071, "band_gap_with_spin_orbit_eV": 0.0, "states_at_fermi_level_with_spin_orbit_per_eV_per_atom": 0.56, "dimensions_of_bonding": 3, "is_polar": false, "nearest_neighbours_Å": {"Pd–Au": 2.73, "Ni–Pd": 2.74}, "neighbours": {"Ni": "8 Pd (4 at 2.74 and 4 at 2.75 Å) and 4 Au at 2.82 Å [cuboctahedron]", "Pd1": "6 Au (2 at 2.73, 2 at 2.85 and 2 at 2.86 Å), 2 Ni at 2.75 Å and 4 Pd at 2.81 Å [cuboctahedron]", "Pd2": "1 Ni at 2.74 Å, 7 Au at 2.77 to 2.87 Å and 4 Pd (2 at 2.81 and 2 at 2.89 Å) [cuboctahedron]", "Au1": "8 Pd (4 at 2.81 and 4 at 2.86 Å) and 4 Au at 2.82 Å [cuboctahedron]", "Au2": "8 Pd (2 at 2.81, 4 at 2.84 and 2 at 2.85 Å) and 4 Au (2 at 2.82 and 2 at 2.85 Å) [cuboctahedron]", "Au3": "8 Pd (2 at 2.73, 4 at 2.77 and 2 at 2.87 Å), 2 Ni at 2.82 Å and 2 Au at 2.85 Å [cuboctahedron]"}, "lowest_mixture_of_other_formulas": [{"formula": "PdAu", "space_group": "I4_1/amd", "share_of_atoms": 0.833, "formation_energy_eV_per_atom": -0.111, "structure_is_from": "our own calculations"}, {"formula": "NiPd3", "space_group": "P4/mmm", "share_of_atoms": 0.111, "formation_energy_eV_per_atom": -0.023, "structure_is_by_analogy": true}, {"formula": "Ni", "share_of_atoms": 0.056}], "energy_above_that_mixture_meV_per_atom": 34}, "structure": {"cell": {"a": 4.012, "b": 7.839, "c": 12.004}, "sites": [["Ni", "2a", 0, 0, 0], ["Pd", "4h", 0, 0.2607, 0.5], ["Pd", "8l", 0, 0.244, 0.1636], ["Au", "2d", 0.5, 0, 0.5], ["Au", "4i", 0, 0, 0.3348], ["Au", "4j", 0.5, 0, 0.1656]], "relaxed_in": "r²SCAN", "before_relaxation": {"source": "a calculated one from the Alexandria database", "space_group": "Immm", "cell": {"a": 4.02, "b": 8.025, "c": 12.066}, "sites": [["Ni", "2a", 0, 0, 0], ["Pd", "4h", 0, 0.2592, 0.5], ["Pd", "8l", 0, 0.2449, 0.164], ["Au", "2d", 0.5, 0, 0.5], ["Au", "4i", 0, 0, 0.3339], ["Au", "4j", 0.5, 0, 0.1635]]}}, "notes_on_the_results": {"notes": ["The magnetic order is undecided, since an order that lay near or below parallel spins in rougher runs has no final run on this structure.", "A distortion to a lower symmetry shifts atoms by up to 0.02 Å, which is averaged out in the structure that is given."]}, "run_times": {"relaxation_and_ground_state": ["The learned potential PET-OMat, first guess at the structure, which DFT may not use (12 atoms): 11 s on 4 vCPUs (AMD EPYC).", "r²SCAN single point, 2 runs (12 atoms, spin-polarised): 49 s (48 k-points) and 86 s (189 k-points, light settings) on 4 vCPUs (AMD EPYC).", "r²SCAN single point, 4 runs (spin-polarised): from 28 s (12 atoms, 288 k-points, light settings) to 81 s (24 atoms, 144 k-points, light settings) on 16 vCPUs (AMD EPYC), summing to 3.3 min.", "r²SCAN relaxation, 2 runs (12 atoms, spin-polarised): 2.3 min (225 k-points, 6 steps) and 3.0 min (540 k-points, 5 steps) on 16 vCPUs (AMD EPYC).", "r²SCAN single point (12 atoms, 189 k-points, light settings): 20 s on 4 vCPUs (AMD EPYC).", "r²SCAN single point, 6 runs (spin-polarised): from 50 s (24 atoms, 160 k-points, light settings) to 2.4 min (24 atoms, 240 k-points) on 16 vCPUs, summing to 8.2 min.", "r²SCAN relaxation (24 atoms, 135 k-points, spin-polarised, 4 steps): 78 s on 16 vCPUs (AMD EPYC).", "r²SCAN single point with band energies (12 atoms, 540 k-points, bands at 296 k-points, spin-polarised): 73 s on 16 vCPUs (AMD EPYC).", "r²SCAN single point with density of states (12 atoms, 108 k-points, 864-point k-mesh for the density of states, spin-polarised): 31 s on 16 vCPUs (AMD EPYC).", "r²SCAN+SOC single point with density of states (12 atoms, 108 k-points, 864-point k-mesh for the density of states): 4.2 min on 16 vCPUs (Intel Xeon).", "Together these used 6.6 vCPU-hours."]}}